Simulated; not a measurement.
{"formula": "MgPt2Zn", "space_group": "P4/mmm", "property": "Bader charges", "method": {"name": "r²SCAN, with Bader's analysis of the density", "program": "our DFT code", "known_error": "In our tests on over 100 crystals, our DFT code's and VASP's mean charges of an element differed by 0.01 e in the median, and by about 0.3 e at most, in perchlorates, where our DFT code's match a calculation with all the electrons."}, "notes": ["A Bader charge is not an oxidation state: in a salt it's usually smaller, and in an alloy it also counts how the atoms share the space.", "Our own script averages the atoms' charges, and gives any maximum of the density on a bond between two like atoms of a non-metal or metalloid to those atoms.", "Electrons between the atoms, as in an electride, count as an atom's unless the density has a maximum there.", "The values leave out spin–orbit coupling."], "caution": "The crystal's structure or ground state is in some doubt; see the notes after the results.", "structure": {"cell": {"a": 2.912, "c": 6.984}, "sites": [["Mg", "1a", 0, 0, 0], ["Pt", "2h", 0.5, 0.5, 0.2619], ["Zn", "1b", 0, 0, 0.5]], "relaxed_in": "r²SCAN", "starting_structure": "a calculated one from the Alexandria database"}, "values": {"mean_charges_e": {"Mg": 1.62, "Pt": -1.14, "Zn": 0.66}, "mean_basin_volumes_Å3": {"Mg": 5.2, "Pt": 22.0, "Zn": 10.0}}, "ground_state": {"method": "r²SCAN", "program": "our DFT code", "energy_above_hull_meV_per_atom": 5, "magnetic_order": "none"}, "notes_on_the_results": {"notes": ["The remaining notes are on the crystal's structure and ground state.", "The crystal lies 5 meV per atom above another structure of this formula, one from OQMD in space group I4/mmm."]}, "run_times": {"this_property": ["Our DFT code, r²SCAN single point with Bader charges (4 atoms, 3,468 k-points): 22 s on 4 vCPUs (Intel Xeon)."]}}